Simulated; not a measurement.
{"material": "amorphous SiO₂/largely crystalline HfO₂ with an oxide layer of 75% Sm and 25% Ti", "family": "dipole layers between amorphous silica and largely crystalline hafnia", "design": {"dopant": "Ti", "codopant": "Sm", "share": 75}, "added_cations_1e14_per_cm2": {"Sm": 5.44, "Ti": 1.81}, "method": "Learned potentials made this structure. NEP89 quenched the two films, and PET-MAD relaxed them, and then, with every mass set to 25 u, melted the middle of the stack at 5000 K, held it at 3200 K for 4.5 ps, cooled it to 1400 K in 9 ps and then to 100 K, and relaxed it. r²SCAN in our DFT code at 500 eV (PAW, Γ point, dipole correction) then relaxed it for up to 12 steps, towards 0.12 eV/Å. Atoms tagged 0 stayed where the potentials put them, and those tagged 2 moved as one body. The undoped stacks' and crystalline oxides' values were calculated beforehand in our DFT code, with the same PAW files. A threshold shift is the vacuum step of a blank, which is the same stack with a layer of HfO₂, less this stack's. The learned potential is poor for open 4f shells, so it melted Y in place of Sm, and only the DFT relaxation tells the two apart. There Sm is trivalent, with its 4f electrons held in the core, so their levels are left out of the gap.", "check_against_measurements": "This method missed its check: for six elements, differences between mean shifts were 0.32 V off, where 0.25 was allowed and predicting no change gives 0.44. That supports a large change's direction, and not its size. The other quantities are unchecked. No measured shift was compared for Sm. Measured with Ti alone, in other stacks: about +0.25 V for 1 nm of its oxide (Maeng et al., Applied Physics Letters 96, 082905, 2010).", "limits": "There is no silicon channel, gate metal or fixed charge, and the layer was put at the interface by hand. The potentials have no explicit long-range electrostatics. PET-MAD's energies favour large dipoles more than r²SCAN's do, so it probably exaggerates differences between layers. The slab's free faces can set its gap. The melt's height is fixed by an assumed volume for each oxide, which the added thickness mostly repeats.", "note": "This is one small glass. Its step scatters from glass to glass by 0.6 to 1.2 V, depending on the layer, so only the mean of many is a prediction. A state's shares are as our DFT code divides it among the atoms, and another division would give other shares.", "caution": "Some of these results are doubtful; see the notes after them.", "zero_of_the_shifts": "The blank only adds HfO₂ to HfO₂, which should shift nothing, yet its vacuum step lies 0.26 ± 0.05 V from that of the stack with no layer, for an unknown cause. So the zero of these shifts is unsure by about that much, and those from the blank were mostly more negative than the measured ones.", "threshold_shift_of_all_cells_V": {"mean": -0.375, "standard_error": 0.073, "cells": 128, "mean_from_the_stack_with_no_layer": -0.11}, "r2SCAN": {"vacuum_step_hafnia_less_silica_eV": -1.026, "slab_gap_eV": 3.513, "highest_filled_state_shares": {"Si": 0.0, "O": 0.96, "Hf": 0.04, "Sm": 0.0, "Ti": 0.0}, "lowest_empty_state_shares": {"Si": 0.01, "O": 0.23, "Hf": 0.05, "Sm": 0.03, "Ti": 0.69}, "threshold_shift_V": -0.518, "largest_force_left_eV_per_angstrom": 0.969, "dopants": {"Sm": {"effective_coordination_number": 6.1, "oxygen_bond_angstrom": 2.392, "share_of_its_oxygens_on_Si": 0.33, "share_of_its_oxygens_on_Hf": 0.6}, "Ti": {"effective_coordination_number": 4.26, "oxygen_bond_angstrom": 1.866, "share_of_its_oxygens_on_Si": 0.11, "share_of_its_oxygens_on_Hf": 0.67}}, "Si_O_Si_bridges": 45, "oxygens_on_one_Si": 7, "O_O_bonds": 0}, "structure_from_the_learned_potentials": {"cell_angstrom": [10.5, 10.5, 29.0], "elements": "Si O Si Si Si O O O O Si O O Si O O O O O Si O O Si O O Si Si O Si O Si O O O O Si O O Si O Si O O O Si Si O Si Si Si O Si O O O Si O O O O O O O O Si O O O O O Si O O Hf O Hf O O O O O O Hf O O O Hf Hf O Hf O O Hf Hf Hf O O Hf O Hf O O Hf Hf Hf O Hf O O O Hf O O Hf Hf Hf O O O O O O Hf O O Hf O O O O O O O O O O Hf O O Hf Hf O O O O O O O O Sm O O Sm Ti Sm O O Sm Sm O Sm O O Ti O O", "tags": "000010011100010000011100110110011101101110000110110000111001101111001000221212122212212122222111211121122122221122122121122111222221111112111111111111111111111111111", "positions_angstrom": [[8.664, 9.329, 6.14], [10.185, 8.838, 6.079], [7.684, 6.596, 5.993], [7.259, 2.282, 8.419], [8.842, 7.774, 11.366], [2.057, 10.131, 6.061], [5.978, 1.662, 7.625], [1.431, 5.196, 12.146], [4.088, 5.11, 12.852], [2.79, 2.362, 8.943], [9.453, 3.037, 5.146], [3.985, 9.291, 7.536], [4.941, 5.082, 6.166], [1.118, 0.708, 12.364], [10.035, 4.465, 7.396], [1.264, 8.725, 8.125], [8.048, 9.364, 7.66], [1.68, 3.224, 8.193], [7.469, 8.053, 8.46], [6.265, 0.067, 11.877], [3.328, 7.575, 9.357], [2.484, 1.463, 11.853], [6.226, 5.941, 5.65], [8.746, 0.332, 5.53], [4.403, 4.697, 9.234], [2.915, 4.561, 11.902], [8.416, 2.32, 7.304], [7.085, 1.405, 11.31], [4.229, 3.102, 9.016], [5.539, 1.998, 6.08], [4.389, 0.881, 5.809], [1.549, 8.667, 13.045], [9.595, 6.364, 11.58], [7.484, 1.236, 9.732], [3.386, 0.126, 6.851], [2.196, 1.908, 10.349], [1.004, 7.083, 10.204], [2.026, 5.938, 6.014], [8.222, 1.395, 12.468], [4.804, 9.788, 11.631], [5.512, 5.211, 10.265], [6.88, 1.986, 5.157], [7.811, 8.13, 5.392], [4.512, 8.522, 8.838], [0.859, 4.606, 8.31], [6.142, 2.74, 11.447], [6.67, 4.207, 10.822], [1.22, 8.806, 6.503], [0.469, 5.798, 10.982], [3.083, 4.856, 10.276], [9.922, 4.499, 5.766], [8.8, 5.603, 5.371], [1.813, 5.718, 7.615], [5.887, 7.891, 8.319], [0.867, 9.612, 11.961], [10.463, 0.55, 18.052], [7.693, 7.835, 12.48], [4.932, 5.23, 7.77], [3.539, 5.602, 5.548], [4.838, 8.441, 12.464], [7.189, 5.029, 12.083], [0.9, 5.006, 5.25], [4.783, 9.591, 10.024], [1.838, 8.235, 9.528], [8.134, 7.993, 9.926], [9.791, 9.115, 11.715], [4.967, 3.49, 5.856], [1.839, 7.519, 5.761], [3.734, 0.458, 12.065], [8.409, 1.913, 5.733], [7.998, 6.759, 7.608], [3.024, 1.074, 8.094], [6.238, 5.268, 22.328], [7.349, 3.518, 22.037], [1.492, 10.494, 19.145], [10.07, 0.016, 21.84], [9.575, 10.413, 14.4], [7.68, 1.769, 23.851], [9.039, 8.883, 16.696], [4.871, 1.766, 23.803], [10.07, 3.511, 21.836], [3.573, 0.015, 23.426], [3.642, 1.432, 15.294], [2.101, 0.015, 22.034], [7.351, 0.02, 22.038], [9.571, 2.447, 17.569], [0.986, 1.765, 22.317], [1.395, 5.354, 20.212], [0.988, 8.765, 22.319], [2.429, 8.766, 23.849], [2.428, 1.768, 23.843], [8.825, 3.516, 23.424], [0.987, 5.264, 22.318], [7.144, 4.358, 16.348], [2.731, 0.921, 17.772], [0.693, 1.93, 15.778], [6.238, 8.77, 22.326], [5.875, 8.806, 20.242], [9.237, 7.788, 19.893], [10.346, 6.894, 18.564], [4.822, 0.018, 21.843], [5.581, 6.963, 19.496], [1.902, 7.063, 19.091], [8.825, 0.018, 23.426], [7.682, 5.267, 23.854], [7.25, 7.967, 16.752], [10.123, 1.766, 23.796], [4.872, 5.267, 23.802], [2.1, 7.015, 22.036], [6.235, 1.769, 22.327], [1.321, 9.432, 16.063], [6.83, 3.0, 14.898], [3.574, 7.015, 23.428], [3.571, 3.515, 23.426], [6.807, 10.328, 19.417], [10.068, 7.014, 21.836], [4.871, 8.765, 23.799], [5.36, 7.366, 17.463], [2.428, 5.265, 23.848], [9.24, 3.8, 16.04], [6.336, 1.679, 20.066], [8.827, 7.016, 23.427], [7.681, 8.772, 23.853], [5.55, 4.548, 17.612], [1.989, 3.533, 19.654], [3.826, 3.253, 19.157], [4.82, 7.016, 21.843], [10.123, 5.264, 23.792], [4.82, 3.516, 21.844], [2.1, 3.517, 22.031], [10.123, 8.761, 23.795], [8.051, 6.157, 16.347], [8.6, 9.617, 19.598], [8.672, 1.177, 16.345], [1.338, 1.714, 20.196], [4.004, 5.85, 16.764], [2.826, 8.91, 18.609], [7.35, 7.019, 22.043], [1.726, 7.928, 14.854], [5.783, 3.496, 19.345], [6.107, 9.899, 17.624], [7.575, 7.224, 18.886], [6.24, 5.213, 20.228], [0.786, 8.703, 20.124], [7.258, 3.69, 9.31], [2.882, 2.951, 12.512], [3.21, 3.959, 16.026], [3.576, 7.594, 15.557], [4.646, 3.381, 14.357], [0.4, 6.577, 14.929], [6.655, 8.425, 14.92], [10.359, 5.665, 16.707], [10.07, 10.236, 16.18], [5.883, 6.637, 13.244], [0.279, 4.713, 9.81], [3.771, 6.2, 18.986], [3.942, 9.601, 16.885], [9.019, 2.163, 14.428], [1.706, 9.483, 10.555], [7.746, 9.69, 13.504], [5.5, 5.368, 15.195], [1.989, 6.304, 17.226], [2.421, 2.184, 16.345], [7.736, 3.252, 18.145], [0.769, 3.558, 18.046]]}, "structure_after_r2SCAN": {"cell_angstrom": [10.5, 10.5, 29.0], "elements": "Si O Si Si Si O O O O Si O O Si O O O O O Si O O Si O O Si Si O Si O Si O O O O Si O O Si O Si O O O Si Si O Si Si Si O Si O O O Si O O O O O O O O Si O O O O O Si O O Hf O Hf O O O O O O Hf O O O Hf Hf O Hf O O Hf Hf Hf O O Hf O Hf O O Hf Hf Hf O Hf O O O Hf O O Hf Hf Hf O O O O O O Hf O O Hf O O O O O O O O O O Hf O O Hf Hf O O O O O O O O Sm O O Sm Ti Sm O O Sm Sm O Sm O O Ti O O", "tags": "000010011100010000011100110110011101101110000110110000111001101111001000221212122212212122222111211121122122221122122121122111222221111112111111111111111111111111111", "positions_angstrom": [[8.664, 9.329, 6.14], [10.185, 8.838, 6.079], [7.684, 6.596, 5.993], [7.259, 2.282, 8.419], [8.829, 7.882, 11.378], [2.057, 10.131, 6.061], [5.978, 1.662, 7.625], [1.375, 5.236, 12.045], [4.031, 5.203, 12.727], [2.798, 2.373, 8.908], [9.453, 3.037, 5.146], [3.985, 9.291, 7.536], [4.941, 5.082, 6.166], [1.315, 0.744, 12.359], [10.035, 4.465, 7.396], [1.264, 8.725, 8.125], [8.048, 9.364, 7.66], [1.68, 3.224, 8.193], [7.469, 8.053, 8.46], [6.391, 0.11, 11.898], [3.326, 7.625, 9.407], [2.595, 1.5, 11.716], [6.226, 5.941, 5.65], [8.746, 0.332, 5.53], [4.403, 4.696, 9.22], [2.863, 4.642, 11.8], [8.416, 2.32, 7.304], [7.238, 1.368, 11.26], [4.243, 3.09, 9.049], [5.539, 1.998, 6.08], [4.389, 0.881, 5.809], [1.743, 8.41, 12.803], [9.533, 6.416, 11.529], [7.513, 1.221, 9.672], [3.386, 0.126, 6.851], [2.123, 1.916, 10.269], [0.953, 7.114, 10.096], [2.026, 5.938, 6.014], [8.518, 1.35, 12.233], [4.923, 9.883, 11.579], [5.511, 5.158, 10.273], [6.88, 1.986, 5.157], [7.811, 8.13, 5.392], [4.512, 8.522, 8.838], [0.859, 4.606, 8.31], [6.271, 2.714, 11.474], [6.724, 4.201, 10.789], [1.22, 8.806, 6.503], [0.4, 5.873, 10.906], [3.049, 4.91, 10.176], [9.922, 4.499, 5.766], [8.8, 5.603, 5.371], [1.813, 5.718, 7.615], [5.887, 7.891, 8.319], [0.851, 9.581, 12.081], [10.843, 0.199, 17.408], [7.828, 8.032, 12.63], [4.932, 5.23, 7.77], [3.539, 5.602, 5.548], [4.83, 8.607, 12.489], [7.243, 5.016, 12.042], [0.9, 5.006, 5.25], [4.896, 9.61, 9.988], [1.835, 8.322, 9.57], [7.99, 7.99, 9.98], [9.896, 9.108, 11.431], [4.967, 3.49, 5.856], [1.839, 7.519, 5.761], [3.935, 0.66, 11.906], [8.409, 1.913, 5.733], [7.998, 6.759, 7.608], [3.024, 1.074, 8.094], [6.584, 5.109, 21.852], [7.696, 3.359, 21.562], [1.885, 10.263, 18.589], [10.417, -0.143, 21.364], [10.265, 10.016, 13.719], [8.026, 1.61, 23.376], [9.231, 8.705, 15.843], [5.218, 1.607, 23.328], [10.416, 3.352, 21.36], [3.92, -0.144, 22.951], [4.132, 1.116, 14.806], [2.448, -0.144, 21.559], [7.697, -0.139, 21.562], [9.886, 2.08, 16.915], [1.332, 1.606, 21.841], [1.62, 5.191, 19.719], [1.334, 8.606, 21.844], [2.776, 8.608, 23.374], [2.775, 1.609, 23.367], [9.172, 3.357, 22.949], [1.334, 5.105, 21.842], [7.449, 3.935, 15.896], [3.158, 0.653, 17.298], [1.24, 1.603, 15.276], [6.585, 8.611, 21.85], [6.261, 8.656, 19.782], [9.622, 7.652, 19.447], [10.674, 6.841, 18.041], [5.168, -0.141, 21.368], [5.871, 6.793, 19.119], [2.263, 6.893, 18.595], [9.171, -0.141, 22.951], [8.028, 5.108, 23.378], [7.63, 7.633, 16.466], [10.47, 1.608, 23.32], [5.218, 5.108, 23.327], [2.446, 6.856, 21.56], [6.582, 1.61, 21.851], [1.702, 8.965, 15.624], [6.976, 2.56, 14.622], [3.92, 6.856, 22.952], [3.918, 3.356, 22.951], [7.186, 10.216, 19.02], [10.415, 6.856, 21.36], [5.218, 8.606, 23.324], [5.687, 7.137, 17.109], [2.775, 5.106, 23.373], [9.577, 3.474, 15.454], [6.607, 1.552, 19.653], [9.174, 6.857, 22.952], [8.028, 8.613, 23.378], [5.917, 4.238, 17.258], [2.13, 3.338, 19.196], [3.949, 3.026, 18.665], [5.167, 6.857, 21.367], [10.47, 5.105, 23.317], [5.167, 3.357, 21.369], [2.447, 3.358, 21.556], [10.47, 8.602, 23.32], [8.32, 5.863, 15.946], [8.978, 9.465, 19.087], [9.197, 0.849, 15.443], [1.608, 1.47, 19.691], [4.386, 5.493, 16.367], [3.195, 8.663, 18.104], [7.696, 6.86, 21.568], [2.139, 7.436, 14.424], [5.863, 3.306, 19.031], [6.552, 9.792, 17.25], [7.924, 7.045, 18.492], [6.546, 5.035, 19.774], [1.151, 8.532, 19.661], [7.277, 3.687, 9.29], [2.849, 3.023, 12.357], [3.571, 3.662, 15.675], [4.064, 7.131, 15.008], [5.052, 3.141, 13.743], [0.715, 6.199, 14.471], [6.501, 8.417, 14.942], [10.646, 5.347, 16.311], [10.583, 9.866, 15.587], [5.897, 6.725, 13.192], [0.232, 4.719, 9.791], [4.085, 5.954, 18.618], [4.541, 9.261, 16.26], [10.122, 1.989, 13.687], [1.74, 9.551, 10.603], [7.841, 9.906, 13.867], [5.847, 5.039, 14.881], [2.368, 6.1, 16.731], [2.962, 1.877, 15.878], [8.131, 2.753, 17.569], [0.931, 3.287, 17.577]]}, "notes_on_the_results": {"known_limit": "Where our DFT code holds a lanthanide's 4f shell in the core, it uses pslibrary's PAW files with an added f projector. That projector was set by agreement with VASP, so a repeat in VASP isn't wholly independent. "}, "run_times": ["melt and quench of 2 cells with the learned potential PET-MAD, 64 runs (165 atoms): 2,816 to 5,030 s each on 4 vCPUs (AMD EPYC, Intel Xeon).", "r²SCAN relaxation in our DFT code, 128 runs (165 atoms): 167 to 1,316 s each on 16 vCPUs (AMD EPYC, Intel Xeon).", "HSE06 single point in our DFT code, 4 runs (165 atoms): 504 to 948 s each on 16 vCPUs (AMD EPYC, Intel Xeon)."]}